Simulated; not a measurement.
{"formula": "K2MnI2Cl2", "space_group": "C2/m", "property": "effective masses", "method": {"name": "r²SCAN+U+rVV10 without spin–orbit coupling or phonons, as the bare bands' conductivity masses, averaged over each edge's carriers at 300 K", "program": "The DFT code and BoltzTraP2 26.3.1"}, "notes": ["A carrier's mass is the harmonic mean over directions.", "The distance to the next band is the least at one k-point, among the states within 0.1 eV of the edge.", "The masses are averaged over magnetic domains.", "Spin–orbit coupling on its heavy atoms can change the masses markedly.", "The moments are held in their order, which a real crystal may have lost at 300 K. Another order, even of nearly the same energy, can halve or double a heavy mass.", "These masses can depend strongly on the U, and with the same U two codes differed by a quarter in one of our tests. Real carriers in such a crystal may hop as small polarons, which are left out.", "The remaining notes are on the crystal's structure and ground state.", "In our tests on five chlorides and bromides, the gap in r²SCAN with a U was up to 1.5 eV too narrow.", "With spin–orbit coupling a gap in r²SCAN+U+rVV10 is usually too narrow, so it needn't be nearer the real one than the gap without.", "r²SCAN+U+rVV10 can choose the wrong magnetic order, or give one to a crystal that really has none."], "caution": "Some of these results are doubtful; see the notes after them.", "values": {"electron_mass_mₑ": 2.7, "electron_masses_by_direction_mₑ": {"along b": 1.0, "at 6° from c": 11, "at 6° from the normal to the bc plane": 22}, "electron_density_of_states_mass_mₑ": 4.2, "effective_density_of_conduction_states_at_300_K_per_cm3": 2.2e+20, "distance_to_the_next_conduction_band_of_its_spin_eV": 0.18, "hole_mass_mₑ": 3.0, "hole_masses_by_direction_mₑ": {"along b": 1.5, "at 14° from c": 4.0, "at 14° from the normal to the bc plane": 14}, "hole_density_of_states_mass_mₑ": 6.2, "effective_density_of_valence_states_at_300_K_per_cm3": 3.9e+20, "distance_to_the_next_valence_band_of_its_spin_eV": 0.01}, "structure": {"cell": {"a": 14.713, "b": 4.412, "c": 8.191, "beta": 120.56}, "sites": [["K", "4i", 0.1647, 0, 0.6955], ["Mn", "2a", 0, 0, 0], ["I", "4i", 0.4552, 0, 0.7086], ["Cl", "4i", 0.1809, 0, 0.0884]], "relaxed_in": "r²SCAN+U+rVV10 (U = 1.7 eV on Mn)", "starting_structure": "a calculated one from the Alexandria database"}, "ground_state": {"method": "r²SCAN+U+rVV10", "program": "dft", "energy_above_hull_meV_per_atom": 42, "magnetic_order": "antiferromagnetic"}, "notes_on_the_results": {"notes": ["The magnetic cell is twice as large as the crystal's primitive cell. That folds the bands, so the next band can be the same one, brought from another wavevector."], "on_the_method": {"known_error": "We have no test on magnets or on bands as narrow as its holes', whose masses depend strongly on the functional and the U, and whose real carriers often hop as small polarons."}}, "run_times": {"this_property": ["r²SCAN+U+rVV10 single point with band energies, 6 runs (14 atoms, 96 k-points, spin-polarised): from 26 s (bands at 14 k-points) to 2.4 min (bands at 305 k-points) on 16 vCPUs (Intel Xeon), summing to 6.8 min.", "BoltzTraP2, band interpolation and Boltzmann transport (14 atoms, 18 bands, 615 irreducible k-points): 33 s on 4 vCPUs (Intel Xeon).", "Together these used 1.9 vCPU-hours."]}}